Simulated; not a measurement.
{"formula": "Zr4CoGe3", "space_group": "Pm", "property": "altermagnetism and spin splitting", "method": {"name": "r²SCAN", "program": "dft", "known_error": "Its classing of a given order agreed with a second analysis for all 137 antiferromagnets in our tests, so it is as sure as the calculated order and structure."}, "notes": ["The remaining notes are on the crystal's structure and ground state.", "r²SCAN puts the magnetic metals Cr, Fe and Co too low in energy beside many of their compounds, so one that has been made can seem unstable, most of all where that element is among its competing phases.", "r²SCAN can give a metal moments that are too large, or that the real one lacks, and can choose the wrong order."], "values": {"is_altermagnet": false, "largest_spin_moment_within_a_sphere_μB": 1.41}, "structure": {"cell": {"a": 5.396, "b": 3.82, "c": 7.158, "beta": 90.2}, "sites": [["Zr", "1a", 0, 0, 0], ["Zr", "1a", 0.2568, 0, 0.513], ["Zr", "1b", 0.5045, 0.5, 0.8498], ["Zr", "1b", 0.7435, 0.5, 0.3752], ["Co", "1a", 0.7291, 0, 0.6412], ["Ge", "1a", 0.5265, 0, 0.1338], ["Ge", "1b", 0.0058, 0.5, 0.7225], ["Ge", "1b", 0.2218, 0.5, 0.2304]], "relaxed_in": "r²SCAN", "starting_structure": "a calculated one from the Open Quantum Materials Database"}, "ground_state": {"method": "r²SCAN", "program": "dft", "energy_above_hull_meV_per_atom": 88, "magnetic_order": "antiferromagnetic"}, "notes_on_the_results": {"notes": ["In the calculated order, spins are opposed in all of the Co–Co pairs at 3.82 Å and in all at 5.40 Å. The real crystal's pattern can be another.", "It isn't an altermagnet, since a translation takes one spin's atoms to the other's, which makes the two spins' bands the same at every k-point. None of the orders that were searched is one."]}}